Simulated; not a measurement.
{"formula": "Cd4ZnSe5", "space_group": "R3m", "property": "electric field gradients and quadrupole couplings", "method": {"name": "r²SCAN+rVV10", "program": "dft", "known_error": "In our tests on 74 crystals, 83 quadrupole couplings of various elements lay typically 10% from the measured ones, and within 25% four times in five, though small ones can be far off."}, "notes": ["The gradients are for atoms at rest. Vzz is the tensor's principal value of largest size. A coupling is the size of eQVzz/h, for the isotope's tabulated quadrupole moment Q (Stone, IAEA, INDC(NDS)-0833, 2021). A site's number counts its element's sites in the structure's order."], "caution": "The crystal's structure or ground state is in some doubt; see the notes after the results.", "structure": {"cell": {"a": 4.24, "c": 52.34}, "sites": [["Cd", "3a", 0, 0, 0], ["Cd", "3a", 0, 0, 0.1965], ["Cd", "3a", 0, 0, 0.4018], ["Cd", "3a", 0, 0, 0.5983], ["Zn", "3a", 0, 0, 0.7986], ["Se", "3a", 0, 0, 0.0503], ["Se", "3a", 0, 0, 0.2468], ["Se", "3a", 0, 0, 0.4523], ["Se", "3a", 0, 0, 0.6485], ["Se", "3a", 0, 0, 0.8452]], "relaxed_in": "r²SCAN+rVV10", "starting_structure": "a calculated one from the Alexandria database"}, "values": {"sites": {"Cd1": {"Vzz_1e21_V_per_m2": -0.26, "asymmetry": 0.0}, "Cd2": {"Vzz_1e21_V_per_m2": 0.049, "asymmetry": 0.0}, "Cd3": {"Vzz_1e21_V_per_m2": -0.86, "asymmetry": 0.0}, "Cd4": {"Vzz_1e21_V_per_m2": -0.29, "asymmetry": 0.0}, "Zn": {"Vzz_1e21_V_per_m2": -1.04, "asymmetry": 0.0, "Vzz_axis": "along c (towards a neighbouring Se)", "isotope": "67Zn", "quadrupole_coupling_size_MHz": 3.07, "highest_NQR_line_MHz": 0.921}, "Se1": {"Vzz_1e21_V_per_m2": 2.66, "asymmetry": 0.0}, "Se2": {"Vzz_1e21_V_per_m2": 2.59, "asymmetry": 0.0}, "Se3": {"Vzz_1e21_V_per_m2": -5.35, "asymmetry": 0.0}, "Se4": {"Vzz_1e21_V_per_m2": 2.58, "asymmetry": 0.0}, "Se5": {"Vzz_1e21_V_per_m2": 2.03, "asymmetry": 0.0}}}, "ground_state": {"method": "r²SCAN+rVV10", "program": "dft", "energy_above_hull_meV_per_atom": 18, "magnetic_order": "none"}, "notes_on_the_results": {"notes": ["The remaining notes are on the crystal's structure and ground state.", "At its size, the gap in r²SCAN+rVV10 is typically 20 to 40% too narrow, by our tests, and can be under half the real one."]}, "run_times": {"this_property": ["r²SCAN+rVV10 single point with electric field gradients (10 atoms, 169 k-points): 19 s on 4 vCPUs (AMD EPYC)."]}}